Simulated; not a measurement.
{"formula": "La2O3", "space_group": "P-3m1", "property": "point defect", "of": {"defect": "Ca on La's site"}, "method": {"name": "r²SCAN supercell at one k-point, searched from several starting structures in PBEsol, relaxed in VASP, given its energies by single points in our DFT code, corrected for its size, and set against HSE06's band edges, with VASP's changes of energy in a larger supercell of 120 atoms", "program": "VASP 6.6.1 for the supercells' structures, with our DFT code for their energies, our DFT code for the band edges and the permittivity, and pydefect 0.10.1 for the correction", "known_error": "Twenty-four acceptors' levels were 0.26 eV from measured ones on average, and mostly too deep; formation energies were 0.5 eV off for Schottky and Frenkel pairs, nearly all in halides, and a like calculation of neutral oxygen vacancies was 0.8 eV off; those tests had no larger supercell, with which 21 acceptors' error fell from 0.22 to 0.16 eV. All those tests but the oxygen vacancies' had VASP's energies for the supercells, and not our DFT code's. The cells weren't relaxed again in our DFT code, which would usually change the energies only slightly."}, "notes": ["Charges from +3 to −1 were calculated, in a supercell of 60 atoms whose images lie 10.0 Å apart. There, at one mean-value k-point, away from Γ, VASP relaxed 19 defect structures with PBEsol, and then, with r²SCAN, the best at each charge that the defect held. A relaxation stops, often at its first step in the second functional, once it is predicted to gain under 4 meV more in the first or 8 meV in the second, and that gain is counted. One that runs out of steps may have up to 50 meV left. The size correction (after Kumagai and Oba) uses a static permittivity of 26 to 27 by axis.", "This Ca has no valence electron left to give once the defect's charge is −1, so at +1 the further holes are on the host's atoms, some of which may have formed a new bond. Only the nearest neighbours are listed, so longer bonds may be left out. HSE06 often makes so wide a gap too narrow, by a few tenths of an eV or, in the widest, by over 2 eV, so levels may lie further from one edge or both than is given, and one just inside the true gap may be missed. The edges' error also passes into the formation energies of charged states, and of those with a shallow or localised carrier.", "The remaining notes are on the crystal's structure and ground state.", "The gap in r²SCAN is typically 20 to 30% too narrow, by our tests."], "caution": "Some of these results are doubtful; see the notes after them.", "values": {"host_band_gap_eV": 5.29, "stable_charges": [1, -1], "further_charges_may_be_stable": true, "transition_levels": [{"charges": "+1/-1", "above_valence_band_eV": 1.03, "below_conduction_band_eV": 4.26}], "formation_energy_with_fermi_level_at_valence_band_top_eV": {"+1": 0.36, "-1": 2.42}, "formation_energy_with_fermi_level_in_mid_gap_eV": -0.22, "growth_for_these_energies": {"favours_the_defect": "most", "chemical_potentials_from_elements_at_0_K_eV": {"Ca": -5.34, "La": -7.56}, "in_equilibrium_with": ["O₂ gas at 1000 K and 1 bar", "solid CaO from the Materials Project"]}}, "structure": {"cell": {"a": 3.935, "c": 6.126}, "sites": [["La", "2d", "1/3", "2/3", 0.2461], ["O", "1a", 0, 0, 0], ["O", "2d", "1/3", "2/3", 0.6461]], "relaxed_in": "r²SCAN", "starting_structure": "a calculated one from the Materials Project"}, "ground_state": {"method": "r²SCAN", "program": "our DFT code", "energy_above_hull_meV_per_atom": 0, "magnetic_order": "none"}, "notes_on_the_results": {"notes": ["Aligned by the mean electrostatic potential, HSE06's valence-band top lies 0.69 eV below r²SCAN's, and its conduction-band bottom 0.36 eV above r²SCAN's, whose gap is 4.24 eV with the supercell's settings. Unless it is said below, a deep level stays put while those edges move, so its depth changes by that edge's shift.", "The formation energies and levels are from single points in our DFT code with r²SCAN, at the same k-point, on the structures that VASP relaxed: the perfect cell's and the defect's at charges of +2, +1, 0 and −1, and also as the trapped hole distorts it. The elements' energies are our DFT code's too, as the chemical potentials are. The structures, the spins, the orbitals that decide which states count, the changes in the larger supercell and the relaxation that follows a capture are VASP's. So are r²SCAN's own gap and band edges above. Any other structure's energy is VASP's, plus the two codes' difference at the nearest of those charges.", "With r²SCAN, VASP also relaxed the states that are stable or nearly so in a larger supercell, of 120 atoms whose images lie 13.6 Å apart, and corrected them likewise. That changed their energies by −0.17 eV at +2, −0.15 eV at +1, +0.01 eV at 0, −0.04 eV at 0 with the hole trapped and +0.01 eV at −1. The results include those changes, while the structures, the relaxation that follows a capture and any other state's energy are the first cell's. Counting from the valence-band top, the first cell alone gave (+2/+1) at 0.42 eV; (+1/−1) at 0.95 eV. Not all of that is settled.", "The level (+1/−1) takes more than one electron at once (negative U), and there the charge 0 lies 0.23 eV higher with its hole self-trapped (and its self-interaction taken out).", "At a charge of −1, it has 4 O at 2.29 to 2.37 Å, where La had 7 O at 2.37 to 2.73 Å (of which 3 O are now 2.99 Å away). At a charge of +1, it has 6 O at 2.26 to 2.68 Å, where La had 7 O at 2.37 to 2.73 Å (of which 1 O is now 3.18 Å away), and lies 0.3 Å off the site, and 2 O atoms have moved 0.8 to 0.9 Å off their sites. At a charge of +2, with one unpaired electron and 69% of the atoms' spin on two O, it has 7 O at 2.33 to 2.69 Å, where La had 7 O at 2.37 to 2.73 Å, and lies 0.4 Å off the site, and 2 O atoms have moved 0.8 Å off their sites.", "The following capture's numbers are only for information, and aren't settled, since one of its two states is never stable. At a charge of 0 the defect can capture an electron from the conduction-band bottom, which frees 4.49 eV. The atoms then move, by 3.3 amu^½ Å in mass-weighted distance, and give 0.95 eV to phonons, so the emission peaks at 3.54 eV. Of that relaxation, 0.36 eV is the correction for the cell's size, mostly for the ions' polarisation beyond it. The motion and its forces are only those within the cell. By the forces that set off that motion, the phonons' mean energy is 41 meV, and so the Huang–Rhys factor is 23. That makes the band 0.47 eV wide at half its height in the cold, and 0.57 eV at 300 K. The two states' parabolas cross 3.3 eV up, which is the classical barrier to capture without light. Any error in HSE06's gap passes into these energies. This capture is at the level (0/−1), 0.80 eV above the valence-band top and 4.49 eV below the conduction-band bottom. That isn't among the levels above, since the state at a charge of 0 misses being stable by 0.23 eV where it comes nearest. In that state the hole traps itself. 74% of its orbital is on one O. The O's 5 bonds to La, of 2.54 to 2.74 Å, lengthen by between 0.05 and 0.25 Å, and its bond to Ca, of 2.99 Å, shortens by 0.08 Å.", "Much of the conduction-band bottom lies on La, whose 4f levels r²SCAN misplaces, so the defect's levels are less sure than usual.", "At a charge of +2 the last hole lies on the host, is repelled by the defect, and is bound by less than the valence-band top moves from r²SCAN to HSE06, so that charge isn't counted. Whether a charge more positive than +1 is stable isn't known, since that turns on an energy that this method can't give.", "These numbers aren't settled, and are only for information. With the Fermi level at the valence-band top, the formation energy came out at −0.09 eV at a charge of +2. Counted from the valence-band top, the runs put the level (+2/+1) at 0.45 eV.", "With the Fermi level at the valence-band top, the formation energy is 1.62 eV at a charge of 0. By these runs that charge is never stable.", "O₂ is taken as no richer than at 1000 K and 1 bar, and all else is at 0 K. With the Fermi level less than 2.87 eV below the conduction-band bottom its energy is below zero, so it would form until it had pushed the Fermi level back."]}, "run_times": {"this_property": ["Our DFT code, r²SCAN single point, 7 runs: from 5 s (5 atoms, 144 k-points) to 74 s (60 atoms, 1 k-point) on 4 vCPUs, summing to 5.4 min.", "Our DFT code, HSE06 single point with band energies (5 atoms, 75 k-points, bands at 7 k-points): 27 s on 16 vCPUs (AMD EPYC).", "Our DFT code, r²SCAN single point with band energies, 2 runs (5 atoms, 288 k-points): 5 s (bands at 4 k-points) and 8 s (bands at 22 k-points) on 4 vCPUs.", "Our DFT code, r²SCAN DFPT Γ-point phonons, permittivity and Born charges with their ground state (5 atoms, 144 k-points, further k-points of its own for the field's response): 17 s on 4 vCPUs (AMD EPYC).", "pydefect, finite-size charge corrections, 32 runs: 2 to 5 s each on 4 vCPUs, summing to 74 s.", "Its runs, timed or not, include those on the perfect crystal, and any on an element, but not those behind its hull of competing phases."]}}